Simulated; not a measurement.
{"formula": "YF3", "space_group": "P6_3/m", "property": "point defect", "of": {"defect": "F vacancy"}, "method": {"name": "HSE06 supercell at one k-point, with the atoms held where r²SCAN left them after a search in PBEsol, and corrected for its size", "program": "VASP 6.6.1, with our DFT code for the band gap and the permittivities, and pydefect 0.10.1 for the correction", "known_error": "Seven anion vacancies' levels were 0.5 eV from measured ones on average."}, "notes": ["Charges from +1 to −3 were calculated, in a supercell of 72 atoms whose images lie 10.2 Å apart. There, at one mean-value k-point, away from Γ, VASP relaxed eleven defect structures with PBEsol, and then, with r²SCAN, the best at each charge that the defect held. A relaxation stops, often at its first step in the second functional, once it is predicted to gain under 4 meV more in the first or 8 meV in the second, and that gain is counted. One that runs out of steps may have up to 50 meV left. The size correction (after Kumagai and Oba) uses a static permittivity of 6.4 to 9.0 by axis.", "The remaining notes are on the crystal's structure and ground state.", "The gap of a halide in r²SCAN is typically 25 to 35% too narrow, by our tests."], "caution": "Some of these results are doubtful; see the notes after them.", "structure": {"cell": {"a": 5.872, "c": 3.576}, "sites": [["Y", "2c", "1/3", "2/3", 0.25], ["F", "6h", 0.4053, 0.0855, 0.25]], "relaxed_in": "r²SCAN", "starting_structure": "a calculated one from the Open Quantum Materials Database"}, "values": {"host_band_gap_eV": 10.43, "stable_charges": [1, 0, -1], "transition_levels": [{"charges": "+1/0", "above_valence_band_eV": 7.49, "below_conduction_band_eV": 2.94}, {"charges": "0/-1", "above_valence_band_eV": 8.5, "below_conduction_band_eV": 1.93}]}, "ground_state": {"method": "r²SCAN", "program": "our DFT code", "energy_above_hull_meV_per_atom": 18, "magnetic_order": "none"}, "notes_on_the_results": {"notes": ["VASP then ran HSE06 on five of the defect's structures and on the perfect cell, with the atoms held. Those are the states that were stable in r²SCAN or might become so, and the hybrid hasn't tested any other charge. The valence-band top is the perfect cell's highest level, moved by r²SCAN's step from its k-point to the true top, and the gap of 10.4 eV is HSE06's by our DFT code.", "As the Fermi level rises through the gap, the defect's charge goes from +1 to 0, then −1. (+1/0) lies 7.49 eV above the valence-band top and 2.94 eV below the conduction-band bottom. (0/−1) lies 8.50 eV above the valence-band top and 1.93 eV below the conduction-band bottom.", "Counting from the valence-band top, the study from r²SCAN's energies, in the same gap, has (+1/0) at 7.31 eV; (0/−1) at 8.46 eV.", "At a charge of +1, its 3 nearest Y (at first 2.28 to 2.33 Å away) move about 0.2 Å outwards, and its 4 nearest F (at first 2.56 to 2.59 Å away) move by up to 0.4 Å inwards. At a charge of 0, with one unpaired electron and 88% of the atoms' spin on three Y, its 3 nearest Y (at first 2.28 to 2.33 Å away) move by under 0.05 Å on average, and its 4 nearest F (at first 2.56 to 2.59 Å away) move by under 0.05 Å on average. At a charge of −1, its 3 nearest Y (at first 2.28 to 2.33 Å away) move about 0.1 Å inwards, and its 4 nearest F (at first 2.56 to 2.59 Å away) move about 0.05 Å outwards.", "HSE06 often makes so wide a gap too narrow, by a few tenths of an eV or, in the widest, by over 2 eV, so levels may lie further from one edge or both than is given, and one just inside the true gap may be missed.", "The remaining notes are on the crystal's structure and ground state.", "The crystal lies 18 meV per atom above another structure of this formula, a measured one (COD 4124705) in space group Pnma."]}, "run_times": {"this_property": ["Our DFT code, r²SCAN single point (8 atoms, 112 k-points): 5 s on 4 vCPUs (AMD EPYC).", "Our DFT code, HSE06 single point with band energies (8 atoms, 96 k-points, bands at 1 k-point): 14 s on 16 vCPUs (AMD EPYC).", "Our DFT code, r²SCAN single point with band energies (8 atoms, 200 k-points, bands at 4 k-points): 6 s on 4 vCPUs (AMD EPYC).", "Our DFT code, r²SCAN DFPT Γ-point phonons, permittivity and Born charges with their ground state (8 atoms, 112 k-points, further k-points of its own for the field's response): 13 s on 16 vCPUs (AMD EPYC).", "pydefect, finite-size charge corrections, 16 runs: 2 to 3 s each on 4 vCPUs, summing to 38 s.", "Its runs, timed or not, include those on the perfect crystal, and the semilocal search for the defect's structures."]}}